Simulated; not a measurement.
{"formula": "Cu2HfTeS2", "space_group": "C2/m", "property": "orbital make-up of the electronic states", "method": {"name": "r²SCAN, with Löwdin's projections of the states", "program": "our DFT code", "known_error": "In our tests on 61 crystals, our DFT code and VASP agreed within 0.05 eV on a centre and 1 point on a share nine times in ten, but another choice of orbitals often changes a share by 10 to 60% of itself, and typically moves a centre by 0.1 eV, or by 0.3 for an early metal's d and 0.7 for a metal's p."}, "notes": ["Our DFT code projects the states on free atoms' orbitals, made orthogonal by Löwdin's method, and our own script averages over energy, so counts and shares are approximate.", "A shell's centre is the mean energy of the middle 80% of its filled states, over all its element's atoms, and its marks are the means around their 10% and 90% points. Its count includes its share of the bonds, so a formally empty shell has one too.", "Energies are from the valence-band top, and states are counted down to −12 eV, or −17 for Hf 5d, Te 5s, Te 5p and S 3p. A shell may have gaps between its marks, so its centre is a mean and needn't be a level. Weight in a distant band can pull a mark far out, and the centre too.", "The shares of the highest filled and the lowest empty state are means over any states that are degenerate with them. Those within 0.3 eV can differ, since a flatter band nearby can outweigh that state.", "The rest of the states lies in shells that aren't named, such as most elements' outer s, or in no orbital, as between the atoms. Most metals' empty p shells aren't projected on, so their neighbours' counts and shares take in part of that weight.", "These states are calculated without spin–orbit coupling, which would split Hf 5d and Te 5p.", "The remaining notes are on the crystal's structure and ground state.", "r²SCAN puts Cu's and Ag's filled d levels too high, so such a compound's gap is typically 0.6 to 1.1 eV too narrow, and can close."], "values": {"filled_shells": {"Cu 3d": {"electrons_per_atom": 9.7, "centre_eV": -2.97, "lower_mark_eV": -4.6, "upper_mark_eV": -1.7}, "Hf 5d": {"electrons_per_atom": 2.9, "centre_eV": null, "lower_mark_eV": null, "upper_mark_eV": -1.6}, "Te 5s": {"electrons_per_atom": 1.7, "centre_eV": -12.2, "lower_mark_eV": -12.8, "upper_mark_eV": -8.8}, "Te 5p": {"electrons_per_atom": 4.6, "centre_eV": -3.76, "lower_mark_eV": -6.1, "upper_mark_eV": -1.3}, "S 3p": {"electrons_per_atom": 4.7, "centre_eV": -4.32, "lower_mark_eV": -6.1, "upper_mark_eV": -1.6}}, "shares_within_0.3_eV_of_the_valence_band_top_percent": {"Te 5p": 56, "Cu 3d": 20, "Hf 5d": 10, "S 3p": 10, "the rest": 3}, "shares_within_0.3_eV_of_the_conduction_band_bottom_percent": {"Hf 5d": 67, "S 3p": 11, "Te 5p": 4, "Cu 3d": 4, "Te 5s": 1, "the rest": 12}, "shares_of_the_highest_filled_state_percent": {"Te 5p": 61, "Cu 3d": 19, "S 3p": 10, "Hf 5d": 9, "the rest": 2}, "shares_of_the_lowest_empty_state_percent": {"Hf 5d": 70, "S 3p": 11, "Cu 3d": 3, "Te 5s": 1, "Te 5p": 1, "the rest": 13}}, "structure": {"cell": {"a": 19.362, "b": 3.878, "c": 7.301, "beta": 101.92}, "sites": [["Cu", "4i", 0.0454, 0, 0.1631], ["Cu", "4i", 0.2908, 0, 0.5762], ["Hf", "4i", 0.3617, 0, 0.9585], ["Te", "4i", 0.2529, 0, 0.2188], ["S", "4i", 0.0773, 0, 0.8623], ["S", "4i", 0.4115, 0, 0.6828]], "relaxed_in": "r²SCAN", "starting_structure": "a calculated one from the Open Quantum Materials Database"}, "ground_state": {"method": "r²SCAN", "program": "our DFT code", "energy_above_hull_meV_per_atom": 80, "magnetic_order": "none"}, "notes_on_the_results": {"notes": ["Part of Hf 5d lies far down, among the s bands, which pull its lower mark down to −10.8 eV, and can pull its centre too, which comes out at −4.34 eV, so neither is given as a value."]}, "run_times": {"this_property": ["Our DFT code, r²SCAN single point with density of states (12 atoms, 256 k-points, 1,800-point k-mesh for the density of states): 2.5 min on 16 vCPUs (Intel Xeon)."]}}